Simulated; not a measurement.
{"film": "amorphous In–Ga–Zn oxide (In:Ga:Zn = 2:1:1)", "defect": "one added H", "method": "Plane-wave PAW DFT in VASP 6.6.1, with the potentials In_d, Ga_d_GW, Zn, O and H, at 450 eV, in a periodic amorphous cell of about 72 metal atoms, made self-consistent at the one k-point (¼, ¼, ¼). Each run begins with a rough one in PBEsol, which in a charged cell gives a BRMIX warning, as it starts from neutral atoms. Every run is a single point at a structure that r²SCAN relaxed in our DFT code, in a cell that a learned potential had quenched. A defect's structure is a minimum from a search about one site. It needn't be the lowest there, nor its charge the stable one. The cell has one defect for about 100 O, and a uniform background cancels any charge. Its O are matched to the perfect film's by the least movement, which also names any vacant site, and a distance from the defect is from the nearest of that site and its H. r²SCAN and LAK are meta-GGAs, and HSE06 is a screened hybrid. A quadrupole coupling, as NMR sees it, is C_Q = eQV_zz/h, where V_zz is the largest principal value in size of the electric field gradient at the nucleus, with the atoms at rest and no spin. η is that tensor's asymmetry, from 0 to 1, and near 1 the sign of C_Q means little. Q is 2.85783 for ²H, −25.58 for ¹⁷O, 772 for ¹¹⁵In, 107 for ⁷¹Ga and 122 for ⁶⁷Zn, in mb (Pyykkö, Mol. Phys. 116, 1328, 2018), the last good to 8%. The cores are frozen, so their polarisation is left out. The atoms described are any H, any hydroxyl's O, the nearest metal to any H on metal and, where electrons are trapped, the nearby metal or pair of metals whose spheres gain most s electrons in r²SCAN. Beside an H, those must also match the metals that hold the electrons in our DFT code. If that leaves no O or no metal, the most changed one is added, which is that within 4 Å whose 1s level the defect moves most, up or down. In, Ga and Zn count as bonded to O within 2.65, 2.35 and 2.5 Å, and to H within 2.45, 2.2 and 2.25, and H to O within 1.3.", "film's_making": "The film is modelled by 8 cubic, periodic and stoichiometric cells of 171 atoms, with no surface and no hydrogen of their own. A learned potential cooled each from a melt, at 10 K/ps from 1,900 to 700 K, at no pressure. r²SCAN relaxed the cells to zero pressure, though a cube keeps a shear stress of about 1 GPa, and aged them: it put a vacancy (neutral, and +2) or a proton at each O, or a hydride beside each metal atom, relaxed, undid that and relaxed again, and kept any form that was over 0.04 eV lower with no O–O or metal–metal bond. A wider search can still find lower ones. A sputtered or ALD film isn't made so, and its structure may differ.", "known_errors": "Against PySCF's r²SCAN with all electrons in 11 small molecules, the gradients at In, Ga and Zn were on average 10 to 12% too small with the usual potentials, and 2 to 4% with semicore ones, which free the next s and p shells. With either they were about 4% too small at O, and 3% too large at H. In four cells of amorphous InGaZnO₄, semicore potentials raised In's by 10%, Ga's by 9% and Zn's by 4%. No value here is corrected for that. In five defects' cells with the usual potentials, a cutoff of 600 eV or four k-points moved an element's in r²SCAN by under 1% on average. No larger cell was tried, and no second code has repeated a film.", "lab_check": "Against seven measured couplings of Zn, Ga and O in crystalline oxides and hydroxides, r²SCAN's median miss was 20%, which misses our bar of 15%, LAK's 20% and HSE06's 18%. r²SCAN's were 20 to 26% too small at three Ga, 43% at the one Zn, and up to 17% too large at three O. With semicore potentials, which we tried afterwards, its median miss was 18%. We found none at In or H, or in a film.", "series": "Quadrupole couplings: added H atoms in amorphous In–Ga–Zn oxide (In:Ga:Zn = 2:1:1)", "cell": {"name": "cell 3, site 146", "atoms_with_no_defect": "In36 Ga18 Zn18 O99", "side_Å": 13.0, "film's_density_g/cm³": 6.1}, "charge": "−1", "hydrogen_is": "H on metal", "atoms_within_4_Å_of_the_defect_or_described_below,_by_their_numbers_in_this_cell,_xyz_in_Å": "H 171: 0.00 0.00 0.00; Zn 70: 0.31 -1.05 -1.19; Zn 64: -0.17 1.64 -0.50; O 141: -1.30 1.86 1.16; In 1: -0.85 0.29 2.47; O 128: -2.42 -0.49 1.21; Ga 46: -2.71 0.91 -0.03; O 122: 1.85 -2.10 -0.63; O 146: -1.85 1.69 -1.53; O 90: 1.26 -0.23 -2.71; O 135: 1.38 2.59 -0.91; O 120: -0.93 -2.58 -1.40; Zn 56: -2.48 -2.02 -0.15; Zn 71: 2.43 1.19 -1.98; O 73: 1.30 2.58 1.83; O 77: 1.04 0.02 3.31; O 102: -3.28 -0.58 -1.36; O 142: 3.57 0.41 -0.62; Ga 51: 3.55 -1.42 -0.74; Ga 48: 2.13 1.46 2.98", "about_this_form": ["This form came from a search for H on metal, which usually isn't the lowest at this charge: in r²SCAN a hydroxyl beside a metal–metal bond is often lower.", "The film doesn't go back once this defect is undone, so its changes include a lasting rearrangement."], "nuclei": [{"nucleus": "²H of atom 171", "is": "an H on metal", "neighbours_(and_how_many_O_each_metal_has)": "Zn at 1.61 Å (3 O), Zn at 1.73 Å (3 O); nearest O at 2.55 and 2.75 Å", "C_Q_MHz": {"r²SCAN": 0.058, "LAK": 0.06, "HSE06": 0.059}, "η": {"r²SCAN": 0.66, "LAK": 0.64, "HSE06": 0.68}}, {"nucleus": "¹⁷O of atom 122", "is": "the most changed O within 4 Å", "neighbours_(and_how_many_O_each_metal_has)": "Ga at 1.84 Å (4 O), Zn at 1.94 Å (3 O), In at 2.10 Å (6 O)", "from_the_defect_Å": 2.87, "in_the_perfect_film": "Ga at 1.87 Å (4 O), Zn at 1.96 Å (4 O), In at 2.16 Å (6 O), In at 2.43 Å (5 O)", "moved_from_there_Å": 0.36, "in_the_perfect_film_in_r²SCAN": {"C_Q_MHz": -2.72, "η": 0.27}, "C_Q_MHz": {"r²SCAN": 4.26, "LAK": 3.93, "HSE06": 4.44}, "η": {"r²SCAN": 0.94, "LAK": 0.98, "HSE06": 0.95}}, {"nucleus": "⁶⁷Zn of atom 70", "is": "the nearest metal to an H on metal", "neighbours": "O at 1.94, 1.98 and 1.98 Å; H at 1.61 Å; nearest metal Zn at 2.82 Å", "from_the_defect_Å": 1.61, "in_the_perfect_film": "O at 1.94, 1.96, 1.98 and 2.05 Å; nearest metal Zn at 2.78 Å", "moved_from_there_Å": 0.29, "in_the_perfect_film_in_r²SCAN": {"C_Q_MHz": 22.1, "η": 0.5}, "C_Q_MHz": {"r²SCAN": 8.9, "LAK": 9.1, "HSE06": 9.5}, "η": {"r²SCAN": 0.79, "LAK": 0.77, "HSE06": 0.81}}], "other_atoms_within_4_Å": {"columns": "the atom (and its neighbours), its distance from the defect in Å, C_Q in MHz in the perfect film in r²SCAN, the same here in r²SCAN, LAK and HSE06, and η here in r²SCAN", "rows": ["Zn 64 (3 O and 1 H, was 4 O) 1.73 -26.0 -26.7 -26.9 -27.6 0.55", "O 141 (In2GaZn, was In3Ga) 2.55 -2.54 1.64 -1.55 1.87 0.96", "In 1 (5 O) 2.63 170 336 331 354 0.46", "O 128 (InGaZn2) 2.75 3.04 -1.87 1.79 -1.97 0.94", "Ga 46 (5 O) 2.85 -18.6 23.4 23.6 24.2 0.20", "O 146 (InGaZn) 2.93 -3.48 -2.22 -2.10 -2.39 0.83", "O 90 (In2Zn2, was InZn3) 3.00 -1.81 -1.88 -1.84 -1.93 0.94", "O 135 (InGaZn2) 3.07 -3.04 2.67 2.54 2.72 0.80", "O 120 (InGaZn2) 3.08 3.85 -3.71 -3.52 -3.83 0.90", "Zn 56 (4 O, was 5 O) 3.20 -23.7 27.8 28.4 28.2 0.79", "Zn 71 (4 O) 3.36 20.5 16.3 16.8 16.8 0.22", "O 73 (InGa2) 3.42 5.53 5.05 4.77 5.19 0.53", "O 77 (In2Ga) 3.47 5.76 5.64 5.18 5.92 0.28", "O 102 (InGa2Zn) 3.59 3.43 -3.14 -3.02 -3.25 0.59", "O 142 (GaZn2) 3.65 4.89 4.73 4.32 4.93 0.29", "Ga 51 (4 O) 3.90 12.3 -8.6 -8.6 -9.0 0.69", "Ga 48 (4 O) 3.94 21.5 21.1 21.1 21.9 0.68"]}, "run_times": ["r²SCAN ground state, with core levels and field gradients, in VASP, 2 runs (171 to 172 atoms): 521 to 623 s each on 16 vCPUs (AMD EPYC, Intel Xeon).", "LAK ground state, with core levels and field gradients, in VASP (172 atoms): 1,456 s on 16 vCPUs (Intel Xeon).", "HSE06 ground state, with core levels and field gradients, in VASP (172 atoms): 3,828 s on 16 vCPUs (AMD EPYC)."]}